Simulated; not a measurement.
{"formula": "BaBiF5", "space_group": "Pbcm", "property": "relaxed structure and formation energy", "method": {"name": "r²SCAN", "program": "dft", "known_error": "On oxides and halides in our tests, it missed measured formation enthalpies by 0.07 eV per atom and volumes by 1% on average. Its competing phases and elements may have used any of our builds. Put on one zero, their energies agreed within 0.13 meV per atom in nine of ten, but about one magnetic run in fifty ended in another state."}, "notes": ["A learned potential took the relaxation's first steps, and DFT finished it. No distortion of lower symmetry was looked for, except any that an order of spins or orbitals brings, so the crystal may be unstable against one.", "The values with spin–orbit coupling rest on a further run, with no atom moved. All the others leave it out. In our tests on four compounds of Pb, formation energies lay 0.12 eV per atom below measured enthalpies on average without the coupling, and 0.03 below with it.", "The hull is built from a list of measured and predicted phases of these elements, in the same method. Most of those were relaxed by a learned potential and then loosely by DFT, which in a few left the potential's cell as it was.", "Without spin–orbit coupling, which lowers free atoms of Tl, Pb, Bi and Po, the cohesive energy is too high.", "A label such as F1 counts that element's sites, in the structure's order.", "The formation energy is relative to bcc Ba, rhombohedral Bi and F₂ molecules.", "Our list of phases has no other structure of this formula, so none was compared.", "Without spin–orbit coupling, the gap in r²SCAN of a compound of Pb, Bi or Po can be far wider than the real one, as it is in PbTe and Bi₂Te₃.", "With spin–orbit coupling a gap in r²SCAN is usually too narrow, so it needn't be nearer the real one than the gap without."], "structure": {"cell": {"a": 4.605, "b": 9.173, "c": 11.837}, "sites": [["Ba", "4c", 0.024, 0.25, 0], ["Bi", "4d", 0.4015, 0.0538, 0.25], ["F", "4d", 0.085, 0.2169, 0.25], ["F", "8e", 0.0926, 0.5104, 0.6155], ["F", "8e", 0.4647, 0.7057, 0.115]], "relaxed_in": "r²SCAN", "before_relaxation": {"source": "a guess, made by putting other elements into another crystal's structure, and relaxing or resizing it with learned potentials", "space_group": "Pbcm", "cell": {"a": 4.611, "b": 9.209, "c": 11.824}, "sites": [["Ba", "4c", 0.0102, 0.25, 0], ["Bi", "4d", 0.3941, 0.0586, 0.25], ["F", "4d", 0.0669, 0.2166, 0.25], ["F", "8e", 0.0889, 0.5085, 0.6149], ["F", "8e", 0.4772, 0.7145, 0.1168]]}}, "values": {"formation_energy_eV_per_atom": -3.278, "energy_above_hull_meV_per_atom": 49, "cohesive_energy_eV_per_atom": 4.52, "band_gap_eV": 5.99, "gap_is_direct": false, "least_direct_gap_eV": 6.04, "density_g_per_cm3": 5.86, "volume_Å3_per_atom": 17.86, "magnetic_order": "none", "formation_energy_with_spin_orbit_eV_per_atom": -3.203, "band_gap_with_spin_orbit_eV": 5.38, "least_direct_gap_with_spin_orbit_eV": 5.43, "dimensions_of_bonding": 3, "is_polar": false, "nearest_neighbours_Å": {"Bi–F": 2.09, "Ba–F": 2.64}, "neighbours": {"Ba": "10 F at 2.64 to 2.99 Å", "Bi": "5 F (1 at 2.09 and 4 at 2.21 Å)", "F1": "1 Bi at 2.09 Å and 2 Ba at 2.99 Å", "F2": "1 Bi at 2.21 Å and 2 Ba at 2.64 and 2.77 Å", "F3": "1 Bi at 2.21 Å and 2 Ba at 2.66 and 2.75 Å"}, "shortest_distances_of_other_pairs_Å": {"Ba–Bi": 3.88}, "lowest_mixture_of_other_formulas": [{"formula": "Ba4Bi3F17", "space_group": "P1", "share_of_atoms": 0.857, "formation_energy_eV_per_atom": -3.446, "structure_is_from": "the Materials Project"}, {"formula": "BiF3", "space_group": "Pnma", "share_of_atoms": 0.143, "formation_energy_eV_per_atom": -2.612, "structure_is_from": "the Materials Project"}], "energy_above_that_mixture_meV_per_atom": 49}, "notes_on_the_results": {"notes": ["Through its 10 F, Ba shares faces with 2 Bi, edges with 4 Ba, and corners with 2 Ba and 4 Bi. Through its 5 F, Bi shares faces with 2 Ba, and corners with 4 Ba.", "No moments survive from a start with parallel spins.", "The band gap is indirect, from the zone-boundary point k = (0.5, 0, 0) to Γ. The least direct gap lies at the zone-boundary point k = (0.5, 0, 0). Here k is in the reciprocal axes of the conventional cell."]}, "run_times": {"relaxation_and_ground_state": ["The learned potential PET-MAD, first guess at the structure, which DFT may not use (28 atoms): 15 s on 4 vCPUs (AMD EPYC).", "r²SCAN single point, 2 runs (28 atoms): 16 s (16 k-points) and 31 s (24 k-points, spin-polarised) on 4 vCPUs (AMD EPYC).", "r²SCAN single point (28 atoms, 72 k-points): 13 s on 16 vCPUs (AMD EPYC).", "r²SCAN relaxation (28 atoms, 24 k-points, 8 steps): 19 s on 16 vCPUs (AMD EPYC).", "r²SCAN single point with band energies, 2 runs (28 atoms, 24 k-points): 14 s (bands at 27 k-points) and 19 s (bands at 54 k-points) on 16 vCPUs.", "r²SCAN+SOC single point with band energies, 2 runs (28 atoms, 16 k-points): 23 s (bands at 11 k-points) and 27 s (with a search for the band edges over many further k-points) on 16 vCPUs (AMD EPYC).", "Together these used 35 vCPU-minutes."]}}